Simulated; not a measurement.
{"series": "Guests put into the same voids of amorphous Ni₅₀Zr₅₀, in which only the guest changes", "guest": "P", "host": "amorphous Ni₅₀Zr₅₀", "what": "One extra P atom, put in turn into each cell's roomiest void and the roomiest that lies 4.5 Å or more from that, and the lowest way that was found out of the place in which it comes to rest. That can be the site of a host atom, which it has pushed away. These are single hops, often uphill or with neighbours moving too, and not a path across the film.", "method": "Plane-wave PAW DFT in our DFT code, in neutral cells at the host's own lattice, with a Gaussian smearing of 0.1 eV and no vibrational terms. r²SCAN relaxed the atoms to about 0.025 eV/Å, and ran climbing-image elastic bands to 0.06, at the one k-point (¼, ¼, ¼) and without the program's default test that a top has only one unstable direction. Its energies are single points with a search for lower electronic states, on a shifted 2×2×2 mesh, with a smooth cutoff centred on 510 eV, and are extrapolated to no smearing. PBEsol and RPBE have the same structures, scaled to the host's volume in that functional, with no relaxation or search of their own, so a very low barrier can come out negative. They start from r²SCAN's state, or for a foreign guest from V to Ni afresh, with a moment on it.", "search": "The learned potential PET-MAD-S 1.6 let the guest fall, up to six times, to any lower state that it found within 2 Å or behind a barrier under 0.3 eV. It then pulled it in up to 16 directions until it rested in a well 2 Å or more away, and relaxed up to six of those paths. r²SCAN ran up to four of the lowest. From r²SCAN's start, another learned potential then made bands to up to 32 points around the guest, and r²SCAN ran up to three of the lowest. Where r²SCAN met a lower start, both searches proposed again from there, for up to six rounds in all. r²SCAN's lowest band from the last start that moves the guest 1.8 Å or more is given, with any that ends in a well preferred.", "definitions": "The solution energy is the cell's with the guest, less the host's and that of an atom of the guest's element. Where the host relaxed to a lower state once the guest was taken out, that state is the reference (host_settled_by_eV). The barrier is the path's top over its start, and the top over the element is the sum of those two. Any settling of the glass along the path counts in its top and end. An element's reference is its crystal, relaxed in each functional: black P, which swells by over 30% in RPBE. A rate is (kT/h) exp(−barrier/kT), with that prefactor assumed, for a guest that is already at the start. It ignores the hop back, and so is no rate of diffusion. Neighbours lie within 0.45 Å of the sum of the two covalent radii. Charges and volumes are Bader's, and are null where the program warned of unstable basins at or beside the guest, and for Be, whose charges proved erratic. Moments are Hirshfeld's, and in a host that is otherwise no magnet a small one on the cell alone may be an artefact. atoms_near lists those within 3.6 Å of the guest, by their x, y and z from it in Å. band is at the one k-point, and gives each image's distance of the guest from its start in Å, and its energy in eV. Of the other bands, an unfinished one was usually stopped as too high, so its top is no saddle, and one to no well ends under 0.05 eV below its top. band's_warnings are the program's own codes. estimated_change_at_a_relaxed_volume_eV comes from the pressures and the bulk modulus, and isn't included in any value.", "lab_check": "This missed its check. In 16 scored cases in glasses of metals alone, the main method's mean barrier was on average 48% from the measured activation energy of diffusion (Hahn et al., 1987; Dörner and Mehrer, 1991; Sharma et al., 1994; Faupel et al., 2003; Rigoni et al., 2024), and too low in all, where our mark was 20%. So these single hops' barriers and rates shouldn't be taken for those of long-range diffusion. Changes between guests in one glass were off by a mean of 0.18 eV, or 65% of their measured size, and 8 of the 8 over 0.3 eV had the right sign. Ag's mean barrier in CuZr was 32% over a doubtful measurement that we had set aside beforehand. No solution energy was checked.", "known_errors": "Sites differ, so in nitrides and carbides a case's mean solution energy has a standard error of about 0.24 eV (34% of its typical size), and its mean barrier one of 0.23 eV (18%). In other hosts those are 0.16 eV (26%) and 0.18 eV (16%). A missed path leaves a barrier too high, and a missed site leaves a solution energy too high and usually its barrier too low. A settling of the glass that no run exposed counts as binding, and leaves a solution energy too low. The later rounds of the search lowered the first round's top by over 0.1 eV in 161 of 791 voids. In 5% of hops the motion across the top is chiefly the host's, so the barrier of the guest's own step may differ. In 15 cases, a search twice as hard from another seed moved 90 solution energies by a mean of 0.24 eV (31% of their mean size): 22 down and 14 up by over 0.1 eV, and at worst by 2.0. It moved 88 barriers by a mean of 0.29 eV (22% of their mean size): 22 down and 24 up by over 0.1 eV, and at worst by 2.5. It moved those 15 cases' mean barriers by a mean of 0.16 eV (12% of their mean size). Going from the one k-point to the mesh moved 1309 barriers of voids and vacancies by a mean of 0.05 eV (5% of their mean size), and a 3×3×3 mesh then moved 16 voids' barriers by a mean of 0.02 eV (1% of their mean size). VASP's r²SCAN, on the same structures, differed from 23 barriers by a mean of 0.005 eV (0.5% of their mean size). The test of a top's order left 13 voids' barriers unchanged, 12 of them in metallic glasses. Three more, in trial cells of nitrides, gave no comparison, as the repeat found a lower start. No larger cell was tried.", "the_host": {"cells": "3 periodic cells with no surface, chosen from four or five for a low energy and no strong Bragg peak, though so small a cell can be partly ordered or demixed. Learned potentials quenched them from the melt (NEP89, under 1 GPa, at about 1, 20 and 30 K/ps). The learned PET-MAD-S 1.6 annealed each briefly and kept whichever of 380 or more local disturbances, swaps of unlike atoms among them, lowered it, and r²SCAN relaxed it to about zero stress. Such a glass can still settle further, and a deposited film can be more porous, less pure or crystalline.", "atoms_in_a_cell": {"Ni": 50, "Zr": 50}, "in_r²SCAN_without_spin": {"density_g_cm3": 7.52, "one_cell's_rough_bulk_modulus_GPa": 140, "states_at_the_Fermi_level_per_eV_and_atom": 0.84, "mean_Bader_charges_e": {"Ni": -1.28, "Zr": 1.28}}}, "over_the_voids": {"solution_energy_eV": {"count": 6, "mean": {"r²SCAN": -2.44, "PBEsol": -2.4, "RPBE": -2.12}, "r²SCAN's_range": [-2.92, -2.05], "r²SCAN's_standard_error": 0.14, "methods'_agreement_beyond_0.05_eV": {"on_each_member's_sign": {"agree": 6, "disagree": 0}, "on_each_pair's_order": {"agree": 14, "disagree": 0, "too_close_to_tell": 1}}}, "barrier_eV": {"count": 6, "mean": {"r²SCAN": 0.9, "PBEsol": 0.91, "RPBE": 0.83}, "r²SCAN's_range": [0.46, 1.3], "r²SCAN's_standard_error": 0.12, "methods'_agreement_beyond_0.05_eV": {"on_each_member's_sign": {"agree": 6, "disagree": 0}, "on_each_pair's_order": {"agree": 12, "disagree": 0, "too_close_to_tell": 3}}}, "top_over_the_element_eV": {"count": 6, "mean": {"r²SCAN": -1.54, "PBEsol": -1.5, "RPBE": -1.29}, "r²SCAN's_range": [-1.86, -1.29], "r²SCAN's_standard_error": 0.08, "methods'_agreement_beyond_0.05_eV": {"on_each_member's_sign": {"agree": 6, "disagree": 0}, "on_each_pair's_order": {"agree": 11, "disagree": 1, "too_close_to_tell": 3}}}}, "voids": [{"cell": 1, "solution_energy_eV": {"r²SCAN": -2.78, "PBEsol": -2.75, "RPBE": -2.41}, "barrier_eV": {"r²SCAN": 0.93, "PBEsol": 0.94, "RPBE": 0.88}, "top_over_the_element_eV": {"r²SCAN": -1.86, "PBEsol": -1.81, "RPBE": -1.54}, "end_over_start_eV": {"r²SCAN": 0.62, "PBEsol": 0.68, "RPBE": 0.6}, "log10_of_the_hop's_rate_per_s": {"100 °C": {"r²SCAN": 0.4, "PBEsol": 0.3, "RPBE": 1.1, "spread": 0.8}, "400 °C": {"r²SCAN": 6.2, "PBEsol": 6.1, "RPBE": 6.6, "spread": 0.5}}, "in_r²SCAN": {"start's_distance_from_the_void_Å": 0.6, "at_the_start": {"neighbours": {"Ni": {"count": 4, "shortest_Å": 2.16, "mean_Å": 2.25}, "Zr": {"count": 5, "shortest_Å": 2.63, "mean_Å": 2.75}}, "charge_e": -1.17, "volume_Å³": 16.5, "moment_μB": 0.0, "atoms_near": "Ni -1.23 -1.02 1.45; Ni -1.74 1.01 -0.92; Ni 0.51 -2.24 -0.11; Ni 2.23 -0.29 -0.51; Zr 1.57 -0.19 2.11; Zr 0.47 0.23 -2.61; Zr 0.48 2.64 -0.37; Zr -2.00 -1.70 -1.01; Zr -1.48 1.39 2.14; Ni 0.97 2.42 2.28"}, "host_atoms_displaced_over_1_Å_at_the_start": {}, "rise_in_the_cell's_pressure_on_insertion_GPa": 1.06, "estimated_change_at_a_relaxed_volume_eV": {"solution_energy": -0.04, "barrier": 0.0}, "at_the_top": {"neighbours": {"Ni": {"count": 4, "shortest_Å": 2.24, "mean_Å": 2.37}, "Zr": {"count": 4, "shortest_Å": 2.65, "mean_Å": 2.74}}, "charge_e": -1.08, "volume_Å³": 17.8, "moment_μB": 0.0, "atoms_near": "Ni 1.20 -1.67 -0.89; Ni -2.23 0.31 0.00; Ni -0.90 1.41 -1.76; Ni 0.35 0.06 2.52; Zr -1.17 -1.33 -1.98; Zr 2.42 0.43 1.02; Zr -0.86 2.11 1.38; Zr 0.52 -2.52 1.51; Ni -2.36 -2.12 0.22; Ni 2.89 0.21 -1.52; Zr 1.10 2.90 -1.17; Zr -2.09 -0.88 2.59"}, "moving_most_across_the_top": "the guest", "at_the_end": {"neighbours": {"Ni": {"count": 4, "shortest_Å": 2.18, "mean_Å": 2.24}, "Zr": {"count": 5, "shortest_Å": 2.55, "mean_Å": 2.71}}, "charge_e": -1.12, "volume_Å³": 15.8, "moment_μB": 0.0}, "jump_Å": 2.23, "neighbours_left_behind": 4, "other_atoms_that_moved_over_1_Å": ["Ni 2.0", "Zr 1.9", "Ni 1.2", "Ni 1.1"], "band": [[0.0, 0.0], [0.3, 0.71], [1.2, 0.94], [2.0, 0.79], [1.9, 0.53], [2.1, 0.84], [2.2, 0.58]], "band's_warnings": ["neb_end_point"], "other_bands'_tops_eV": ["1.00", "1.05", "1.54", "1.37 (unfinished)", "1.54 (unfinished)"], "moved_with_spin": false, "rise_in_the_cell's_pressure_from_start_to_top_GPa": -0.02}}, {"cell": 1, "solution_energy_eV": {"r²SCAN": -2.05, "PBEsol": -2.03, "RPBE": -1.69}, "barrier_eV": {"r²SCAN": 0.46, "PBEsol": 0.45, "RPBE": 0.36}, "top_over_the_element_eV": {"r²SCAN": -1.59, "PBEsol": -1.58, "RPBE": -1.33}, "end_over_start_eV": {"r²SCAN": -0.19, "PBEsol": -0.18, "RPBE": -0.23}, "log10_of_the_hop's_rate_per_s": {"100 °C": {"r²SCAN": 6.7, "PBEsol": 6.8, "RPBE": 8.0, "spread": 1.3}, "400 °C": {"r²SCAN": 9.7, "PBEsol": 9.8, "RPBE": 10.5, "spread": 0.8}}, "in_r²SCAN": {"start's_distance_from_the_void_Å": 0.7, "at_the_start": {"neighbours": {"Ni": {"count": 4, "shortest_Å": 2.23, "mean_Å": 2.28}, "Zr": {"count": 5, "shortest_Å": 2.63, "mean_Å": 2.76}}, "charge_e": -1.18, "volume_Å³": 17.1, "moment_μB": 0.0, "atoms_near": "Ni 0.97 -1.95 -0.50; Ni 0.05 0.73 2.15; Ni 1.01 2.06 0.23; Ni -0.90 -0.60 -2.05; Zr 1.75 0.30 -1.94; Zr -2.61 -0.05 0.38; Zr -0.44 -1.89 1.99; Zr 2.52 -0.11 1.36; Zr -0.70 2.31 -1.59; Zr -1.01 2.96 1.67"}, "host_atoms_displaced_over_1_Å_at_the_start": {"Ni": 1}, "rise_in_the_cell's_pressure_on_insertion_GPa": 1.17, "estimated_change_at_a_relaxed_volume_eV": {"solution_energy": -0.05, "barrier": 0.0}, "at_the_top": {"neighbours": {"Ni": {"count": 3, "shortest_Å": 2.2, "mean_Å": 2.31}, "Zr": {"count": 6, "shortest_Å": 2.57, "mean_Å": 2.79}}, "charge_e": -1.32, "volume_Å³": 18.2, "moment_μB": 0.0, "atoms_near": "Ni 1.06 1.92 -0.16; Ni 0.78 -2.01 -0.85; Ni 0.48 0.80 2.21; Zr -2.50 -0.56 -0.22; Zr -0.33 -2.11 1.63; Zr 2.58 -0.39 0.93; Zr 1.56 0.01 -2.30; Ni -0.96 -0.96 -2.56; Zr -0.82 2.09 -1.90; Zr -1.11 2.48 1.20"}, "moving_most_across_the_top": "Ni, 2.4 Å from the guest", "at_the_end": {"neighbours": {"Ni": {"count": 2, "shortest_Å": 2.22, "mean_Å": 2.25}, "Zr": {"count": 6, "shortest_Å": 2.63, "mean_Å": 2.67}}, "charge_e": null, "moment_μB": 0.0}, "jump_Å": 2.12, "neighbours_left_behind": 4, "other_atoms_that_moved_over_1_Å": ["Ni 2.3", "Ni 2.2", "Ni 2.1", "Ni 1.6", "Ni 1.4", "Zr 1.3", "Zr 1.2", "Ni 1.1"], "band": [[0.0, 0.0], [0.2, 0.19], [0.6, 0.47], [0.9, 0.38], [1.2, 0.21], [1.7, 0.12], [1.9, 0.02], [2.0, -0.52], [2.0, -0.08], [2.0, -0.09], [2.1, -0.36]], "band's_warnings": ["neb_end_point"], "other_bands'_tops_eV": ["0.70", "0.70", "0.70", "0.73", "0.73", "1.27 (unfinished)"], "moved_with_spin": false, "rise_in_the_cell's_pressure_from_start_to_top_GPa": 0.01}}, {"cell": 2, "solution_energy_eV": {"r²SCAN": -2.92, "PBEsol": -2.87, "RPBE": -2.62}, "barrier_eV": {"r²SCAN": 1.3, "PBEsol": 1.32, "RPBE": 1.23}, "top_over_the_element_eV": {"r²SCAN": -1.62, "PBEsol": -1.54, "RPBE": -1.39}, "end_over_start_eV": {"r²SCAN": 1.09, "PBEsol": 1.25, "RPBE": 1.15}, "log10_of_the_hop's_rate_per_s": {"100 °C": {"r²SCAN": -4.6, "PBEsol": -5.0, "RPBE": -3.7, "spread": 1.3}, "400 °C": {"r²SCAN": 3.4, "PBEsol": 3.2, "RPBE": 4.0, "spread": 0.8}}, "in_r²SCAN": {"start's_distance_from_the_void_Å": 0.5, "at_the_start": {"neighbours": {"Ni": {"count": 2, "shortest_Å": 2.22, "mean_Å": 2.29}, "Zr": {"count": 6, "shortest_Å": 2.53, "mean_Å": 2.67}}, "charge_e": -1.59, "volume_Å³": 19.1, "moment_μB": 0.0, "atoms_near": "Ni 1.21 0.70 1.72; Ni 0.15 -1.90 -1.40; Zr -2.36 -0.38 -0.85; Zr 0.27 0.50 -2.57; Zr 0.64 -2.23 1.28; Zr 2.63 0.02 -0.37; Zr -0.85 2.55 -0.28; Zr -1.69 0.47 2.24; Ni 1.71 2.32 -0.64"}, "host_atoms_displaced_over_1_Å_at_the_start": {}, "rise_in_the_cell's_pressure_on_insertion_GPa": 1.03, "estimated_change_at_a_relaxed_volume_eV": {"solution_energy": -0.04, "barrier": -0.04}, "at_the_top": {"neighbours": {"Ni": {"count": 3, "shortest_Å": 2.15, "mean_Å": 2.23}, "Zr": {"count": 4, "shortest_Å": 2.55, "mean_Å": 2.63}}, "charge_e": -1.24, "volume_Å³": 18.2, "moment_μB": 0.0, "atoms_near": "Ni 0.95 1.92 0.11; Ni 0.97 -0.34 1.99; Ni -1.28 -1.44 1.24; Zr 0.94 -2.36 -0.23; Zr -1.94 1.35 1.00; Zr 2.19 0.25 -1.51; Zr -1.80 -0.03 -2.06; Ni 0.39 -1.54 -2.84; Zr -0.53 3.08 -1.68"}, "moving_most_across_the_top": "the guest", "at_the_end": {"neighbours": {"Ni": {"count": 3, "shortest_Å": 2.12, "mean_Å": 2.16}, "Zr": {"count": 4, "shortest_Å": 2.55, "mean_Å": 2.7}}, "charge_e": -1.16, "volume_Å³": 18.1, "moment_μB": 0.0}, "jump_Å": 2.45, "neighbours_left_behind": 5, "other_atoms_that_moved_over_1_Å": ["Ni 1.3"], "band": [[0.0, 0.0], [0.1, 0.11], [0.5, 0.8], [1.1, 1.26], [1.5, 1.29], [1.8, 1.22], [2.1, 1.13], [2.3, 1.17], [2.5, 1.1]], "other_bands'_tops_eV": ["1.29", "1.29", "1.29", "1.48 (unfinished)", "1.56 (unfinished)"], "moved_with_spin": false, "rise_in_the_cell's_pressure_from_start_to_top_GPa": 0.4}}, {"cell": 2, "solution_energy_eV": {"r²SCAN": -2.15, "PBEsol": -2.12, "RPBE": -1.88}, "barrier_eV": {"r²SCAN": 0.73, "PBEsol": 0.73, "RPBE": 0.66}, "top_over_the_element_eV": {"r²SCAN": -1.42, "PBEsol": -1.38, "RPBE": -1.22}, "end_over_start_eV": {"r²SCAN": 0.34, "PBEsol": 0.36, "RPBE": 0.41}, "log10_of_the_hop's_rate_per_s": {"100 °C": {"r²SCAN": 3.0, "PBEsol": 3.0, "RPBE": 4.0, "spread": 1.0}, "400 °C": {"r²SCAN": 7.7, "PBEsol": 7.7, "RPBE": 8.2, "spread": 0.5}}, "in_r²SCAN": {"start's_distance_from_the_void_Å": 0.6, "at_the_start": {"neighbours": {"Ni": {"count": 2, "shortest_Å": 2.25, "mean_Å": 2.27}, "Zr": {"count": 6, "shortest_Å": 2.52, "mean_Å": 2.71}}, "charge_e": -1.51, "volume_Å³": 19.0, "moment_μB": 0.0, "atoms_near": "Ni -2.18 -0.21 -0.52; Ni 0.91 -0.08 2.10; Zr -0.39 2.10 -1.32; Zr -0.58 -2.13 1.29; Zr 2.45 -0.70 -0.23; Zr -1.71 0.99 1.78; Zr -0.15 -1.78 -2.16; Ni 2.27 1.87 -1.15; Zr 1.52 2.47 1.27; Ni -1.54 0.22 -2.82"}, "host_atoms_displaced_over_1_Å_at_the_start": {}, "rise_in_the_cell's_pressure_on_insertion_GPa": 1.07, "estimated_change_at_a_relaxed_volume_eV": {"solution_energy": -0.04, "barrier": -0.01}, "at_the_top": {"neighbours": {"Ni": {"count": 2, "shortest_Å": 2.14, "mean_Å": 2.32}, "Zr": {"count": 5, "shortest_Å": 2.53, "mean_Å": 2.62}}, "charge_e": -1.47, "volume_Å³": 19.9, "moment_μB": 0.0, "atoms_near": "Ni 0.51 -0.79 1.92; Ni 1.42 1.11 -1.73; Zr 1.89 -1.43 -0.89; Zr -1.15 1.33 -1.89; Zr -2.35 0.48 1.10; Zr 0.98 2.36 0.67; Zr -1.23 -2.42 0.30; Ni -2.85 -0.79 -1.17"}, "moving_most_across_the_top": "the guest", "at_the_end": {"neighbours": {"Ni": {"count": 2, "shortest_Å": 2.15, "mean_Å": 2.26}, "Zr": {"count": 6, "shortest_Å": 2.54, "mean_Å": 2.76}}, "charge_e": -1.48, "volume_Å³": 20.4, "moment_μB": 0.0}, "jump_Å": 2.0, "neighbours_left_behind": 3, "other_atoms_that_moved_over_1_Å": ["Zr 1.1"], "band": [[0.0, 0.0], [0.3, 0.09], [0.7, 0.47], [1.2, 0.72], [1.6, 0.6], [1.9, 0.47], [2.0, 0.32]], "other_bands'_tops_eV": ["0.72", "0.72", "0.82", "1.15 (unfinished)"], "moved_with_spin": false, "rise_in_the_cell's_pressure_from_start_to_top_GPa": 0.18}}, {"cell": 3, "solution_energy_eV": {"r²SCAN": -2.36, "PBEsol": -2.37, "RPBE": -2.14}, "barrier_eV": {"r²SCAN": 1.08, "PBEsol": 1.03, "RPBE": 0.92}, "top_over_the_element_eV": {"r²SCAN": -1.29, "PBEsol": -1.34, "RPBE": -1.22}, "end_over_start_eV": {"r²SCAN": 0.63, "PBEsol": 0.54, "RPBE": 0.58}, "log10_of_the_hop's_rate_per_s": {"100 °C": {"r²SCAN": -1.6, "PBEsol": -1.1, "RPBE": 0.4, "spread": 2.0}, "400 °C": {"r²SCAN": 5.1, "PBEsol": 5.4, "RPBE": 6.2, "spread": 1.1}}, "host_settled_by_eV": {"r²SCAN": 0.12}, "in_r²SCAN": {"start's_distance_from_the_void_Å": 0.2, "at_the_start": {"neighbours": {"Ni": {"count": 3, "shortest_Å": 2.21, "mean_Å": 2.33}, "Zr": {"count": 5, "shortest_Å": 2.54, "mean_Å": 2.61}}, "charge_e": null, "moment_μB": 0.0, "atoms_near": "Ni -2.17 0.27 -0.30; Ni 1.80 -1.44 -0.31; Ni -0.66 1.46 -1.86; Zr -0.86 -2.24 0.82; Zr 1.54 0.21 2.06; Zr -0.17 2.48 0.77; Zr 2.04 0.94 -1.39; Zr -0.51 -1.07 -2.41; Zr -2.18 0.36 2.45"}, "host_atoms_displaced_over_1_Å_at_the_start": {}, "rise_in_the_cell's_pressure_on_insertion_GPa": 1.09, "estimated_change_at_a_relaxed_volume_eV": {"solution_energy": -0.05, "barrier": -0.01}, "at_the_top": {"neighbours": {"Ni": {"count": 1, "shortest_Å": 2.25, "mean_Å": 2.25}, "Zr": {"count": 6, "shortest_Å": 2.52, "mean_Å": 2.76}}, "charge_e": -1.45, "volume_Å³": 20.1, "moment_μB": 0.0, "atoms_near": "Ni 1.61 -1.28 0.91; Zr 1.16 1.78 -1.35; Zr -1.60 -1.50 1.25; Zr -1.35 -0.50 -2.18; Zr 0.89 0.89 2.31; Ni -2.78 0.74 0.02; Ni 1.12 -0.65 -2.60; Ni -1.55 2.03 -1.64; Zr -1.05 2.72 0.91; Zr 0.71 -2.90 -1.25; Zr 3.25 -0.73 -1.19"}, "moving_most_across_the_top": "the guest", "at_the_end": {"neighbours": {"Ni": {"count": 3, "shortest_Å": 2.28, "mean_Å": 2.41}, "Zr": {"count": 6, "shortest_Å": 2.64, "mean_Å": 2.76}}, "charge_e": -1.5, "volume_Å³": 20.1, "moment_μB": 0.0}, "jump_Å": 2.24, "neighbours_left_behind": 3, "other_atoms_that_moved_over_1_Å": ["Ni 2.3", "Zr 1.1", "Zr 1.1"], "band": [[0.0, 0.0], [0.2, 0.17], [0.5, 0.71], [1.1, 1.11], [1.7, 0.83], [1.9, 0.73], [2.0, 0.81], [2.0, 0.83], [2.1, 0.79], [2.2, 0.74]], "band's_warnings": ["neb_end_point"], "other_bands'_tops_eV": ["1.19", "1.24", "1.03 (to no well)", "1.37 (unfinished)", "1.60 (unfinished)"], "moved_with_spin": false, "rise_in_the_cell's_pressure_from_start_to_top_GPa": 0.15}}, {"cell": 3, "solution_energy_eV": {"r²SCAN": -2.35, "PBEsol": -2.28, "RPBE": -1.99}, "barrier_eV": {"r²SCAN": 0.88, "PBEsol": 0.96, "RPBE": 0.92}, "top_over_the_element_eV": {"r²SCAN": -1.46, "PBEsol": -1.33, "RPBE": -1.07}, "end_over_start_eV": {"r²SCAN": 0.44, "PBEsol": 0.37, "RPBE": 0.42}, "log10_of_the_hop's_rate_per_s": {"100 °C": {"r²SCAN": 0.9, "PBEsol": 0.0, "RPBE": 0.4, "spread": 0.9}, "400 °C": {"r²SCAN": 6.5, "PBEsol": 6.0, "RPBE": 6.2, "spread": 0.5}}, "in_r²SCAN": {"start's_distance_from_the_void_Å": 2.0, "at_the_start": {"neighbours": {"Ni": {"count": 2, "shortest_Å": 2.23, "mean_Å": 2.24}, "Zr": {"count": 7, "shortest_Å": 2.55, "mean_Å": 2.79}}, "charge_e": -1.53, "volume_Å³": 19.6, "moment_μB": 0.0, "atoms_near": "Ni 0.69 0.69 2.01; Ni -0.81 2.03 0.50; Zr -1.03 -1.88 -1.39; Zr 2.35 -1.28 0.34; Zr 1.96 1.85 -0.28; Zr -1.24 1.18 -2.12; Zr 1.44 -0.30 -2.54; Zr -2.83 0.43 0.74; Zr -0.20 -1.72 2.40; Ni 1.23 -3.05 -1.20"}, "host_atoms_displaced_over_1_Å_at_the_start": {"Ni": 1, "Zr": 1}, "rise_in_the_cell's_pressure_on_insertion_GPa": 1.28, "estimated_change_at_a_relaxed_volume_eV": {"solution_energy": -0.06, "barrier": -0.01}, "at_the_top": {"neighbours": {"Ni": {"count": 3, "shortest_Å": 2.12, "mean_Å": 2.24}, "Zr": {"count": 6, "shortest_Å": 2.48, "mean_Å": 2.87}}, "charge_e": -1.24, "volume_Å³": 18.0, "moment_μB": 0.0, "atoms_near": "Ni -0.65 -0.34 1.99; Ni -1.74 1.22 0.00; Ni 1.73 0.82 1.54; Zr 1.59 1.49 -1.17; Zr 1.79 -1.88 -0.14; Zr -1.46 -2.04 -0.74; Zr -0.25 2.64 1.61; Zr 0.65 -1.04 -2.95; Zr -2.02 0.30 -2.52"}, "moving_most_across_the_top": "the guest", "at_the_end": {"neighbours": {"Ni": {"count": 3, "shortest_Å": 2.11, "mean_Å": 2.32}, "Zr": {"count": 5, "shortest_Å": 2.61, "mean_Å": 2.73}}, "charge_e": -1.3, "volume_Å³": 18.6, "moment_μB": 0.0}, "jump_Å": 2.24, "neighbours_left_behind": 4, "other_atoms_that_moved_over_1_Å": ["Zr 1.6", "Ni 1.5", "Ni 1.3"], "band": [[0.0, 0.0], [0.1, 0.08], [0.1, 0.24], [0.4, 0.63], [1.1, 0.86], [1.6, 0.62], [2.2, 0.43]], "other_bands'_tops_eV": ["0.99", "1.58", "1.27 (unfinished)", "1.40 (unfinished)", "1.82 (unfinished)"], "moved_with_spin": false, "rise_in_the_cell's_pressure_from_start_to_top_GPa": 0.08}}], "run_times": ["a search for paths on the learned potential PET-MAD-S 1.6 (101 atoms): 2,000 s on 16 vCPUs (Intel Xeon).", "r²SCAN relaxations and elastic bands in our DFT code, for a guest in a void, 14 runs (101 atoms): 67 to 137 s each on one H100.", "searches for saddles and their ends with a learned potential, and not DFT, 7 runs (101 atoms): 82 to 197 s each on one shared H100.", "searches for lower electronic states, and single points in r²SCAN, PBEsol and RPBE, in our DFT code, 7 runs (100 to 101 atoms): 39 to 129 s each on one H100.", "a search for paths on the learned potential PET-MAD-S 1.6 (101 atoms): 1,771 s on 4 vCPUs (AMD EPYC).", "r²SCAN relaxation of an element's crystal in our DFT code (4 atoms): 27 s on 8 vCPUs (AMD EPYC).", "PBEsol relaxation of an element's crystal in our DFT code (4 atoms): 21 s on 8 vCPUs (AMD EPYC).", "RPBE relaxation of an element's crystal in our DFT code (4 atoms): 36 s on 8 vCPUs (AMD EPYC).", "searches for lower electronic states, and single points in r²SCAN, PBEsol and RPBE, in our DFT code, 3 runs (100 atoms): 38 to 57 s each on one H200."]}